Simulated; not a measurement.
{"formula": "NiMn5(PO4)6", "space_group": "R3", "property": "effective masses", "method": {"name": "r²SCAN+U without spin–orbit coupling or phonons, as the bare bands' conductivity masses, averaged over each edge's carriers at 300 K", "program": "The DFT code and BoltzTraP2 26.3.1"}, "notes": ["A carrier's mass is the harmonic mean over directions.", "The distance to the next band is the least at one k-point, among the states within 0.1 eV of the edge.", "A density-of-states mass is that of one band with both spins which would hold as many carriers.", "The moments are held in their order, which a real crystal may have lost at 300 K. Another order, even of nearly the same energy, can halve or double a heavy mass.", "These masses can depend strongly on the U, and with the same U two codes differed by a quarter in one of our tests. Real carriers in such a crystal may hop as small polarons, which are left out.", "Coordinates of k are in the reciprocal axes of the conventional cell.", "The remaining notes are on the crystal's structure and ground state.", "In our tests on oxides, the gap in r²SCAN with a U missed measured ones by 0.5 eV on average, and was about as often too wide as too narrow.", "r²SCAN+U can choose the wrong magnetic order, or give one to a crystal that really has none."], "caution": "Some of these results are doubtful; see the notes after them.", "structure": {"cell": {"a": 8.391, "c": 20.745}, "sites": [["Ni", "3a", 0, 0, 0.0023], ["Mn", "3a", 0, 0, 0.1402], ["Mn", "3a", 0, 0, 0.2856], ["Mn", "3a", 0, 0, 0.4991], ["Mn", "3a", 0, 0, 0.6413], ["Mn", "3a", 0, 0, 0.7867], ["P", "9b", 0.0049, 0.7172, 0.3941], ["P", "9b", 0.0009, 0.2912, 0.8941], ["O", "9b", 0.0172, 0.8171, 0.3309], ["O", "9b", 0.0094, 0.1949, 0.8322], ["O", "9b", -0.0105, 0.1687, 0.559], ["O", "9b", 0.0457, 0.8411, 0.0694], ["O", "9b", 0.1445, 0.4495, 0.622], ["O", "9b", 0.1325, 0.629, 0.1199], ["O", "9b", 0.1856, 0.479, 0.8896], ["O", "9b", 0.1699, 0.6808, 0.3894]], "relaxed_in": "r²SCAN+U (U = 2.4 eV on Ni and 1.7 eV on Mn)", "starting_structure": "a calculated one from the Materials Project"}, "values": {"electron_mass_mₑ": 1.2, "electron_masses_by_direction_mₑ": {"in the ab plane": 1.2, "along c": 1.2}, "electron_density_of_states_mass_mₑ": 3.1, "effective_density_of_conduction_states_at_300_K_per_cm3": 1.3e+20, "conduction_bottom_at": "zone-boundary point k = (0, 0.5, 1)", "distance_to_the_next_conduction_band_of_its_spin_eV": 0.0, "distance_to_the_conduction_bottom_of_the_other_spin_eV": 1.01, "hole_mass_mₑ": 9.1, "hole_masses_by_direction_mₑ": {"in the ab plane": 20, "along c": 4.4}, "hole_density_of_states_mass_mₑ": 7.4, "effective_density_of_valence_states_at_300_K_per_cm3": 5e+20, "valence_top_at": "near k = (0.01, 0.01, 0.31)", "distance_to_the_next_valence_band_of_its_spin_eV": 0.0, "distance_to_the_valence_top_of_the_other_spin_eV": 0.36}, "ground_state": {"method": "r²SCAN+U", "program": "dft", "energy_above_hull_meV_per_atom": 61, "magnetic_order": "ferrimagnetic", "kind_of_order_is_decided_in_this_method": false}, "notes_on_the_results": {"notes": ["The gap of these bands, 0.61 eV, is well under HSE06's, 1.50, but HSE06 can overstate the gaps of such compounds, so either may be the nearer.", "The remaining notes are on the crystal's structure and ground state.", "The magnetic order is undecided, since the lowest states are too close to rank with confidence."], "on_the_method": {"known_error": "We have no test on magnets or on bands as narrow as its holes', whose masses depend strongly on the functional and the U, and whose real carriers often hop as small polarons."}}, "run_times": {"this_property": ["r²SCAN+U single point with band energies, 7 runs (36 atoms, 128 k-points, spin-polarised): from 50 s (bands at 1 k-point) to 5.8 min (bands at 320 k-points) on 16 vCPUs, summing to 22 min.", "BoltzTraP2, band interpolation and Boltzmann transport (36 atoms, 8 bands, 532 irreducible k-points): 15 s on 4 vCPUs (Intel Xeon).", "Together these used 6.0 vCPU-hours."]}}